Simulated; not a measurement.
{"formula": "C4H6Mn2O6", "space_group": "P2_1/c", "property": "surface energy and band edges", "of": {"face": "(0 0 1)", "termination": "H (out of MnH), with Mn (out of MnH) at 0.09 Å and O at 0.76 Å beneath it as cut"}, "method": {"name": "r²SCAN+U+rVV10 (U = 1.7 eV on Mn) on a slab", "program": "dft"}, "notes": ["The cut isn't flat, but goes round some atoms.", "The cut breaks 10.2 Mn–O (2.16 to 2.31 Å) bonds per nm², for the two new faces together.", "With a U, the d or f electrons at a face may have several states, and no other was sought.", "The slab is bare and stoichiometric. A learned potential (PET-OMat) chose its cut and starting positions, from which r²SCAN+U+rVV10 relaxed it.", "The remaining notes are on the crystal's structure and ground state.", "In our tests on oxides of divalent Mn or Ni, the gap in r²SCAN with a U was mostly too narrow, by up to 1.8 eV.", "r²SCAN+U+rVV10 can choose the wrong magnetic order, or give one to a crystal that really has none."], "caution": "Some of these results are doubtful; see the notes after them.", "values": {"surface_energy_J_per_m2": null, "ionisation_energy_eV": null, "electron_affinity_eV": null}, "structure": {"cell": {"a": 7.911, "b": 7.407, "c": 5.836, "beta": 92.06}, "sites": [["Mn", "4e", 0.0267, 0.1017, 0.2571], ["H", "4e", 0.194, 0.6851, 0.9247], ["H", "4e", 0.4357, 0.6917, 0.55], ["H", "4e", 0.4926, 0.5297, 0.7585], ["C", "4e", 0.3009, 0.1414, 0.9113], ["C", "4e", 0.4816, 0.0762, 0.9154], ["O", "4e", 0.0746, 0.6596, 0.9097], ["O", "4e", 0.1842, 0.0263, 0.9448], ["O", "4e", 0.2736, 0.1945, 0.3725]], "relaxed_in": "r²SCAN+U+rVV10 (U = 1.7 eV on Mn)", "starting_structure": "a measured one from the Crystallography Open Database", "slab": {"atoms": 72, "thickness_A": 11.7, "surface_cell": {"a": 7.41, "b": 7.91, "gamma": 90.0}}}, "ground_state": {"method": "r²SCAN+U+rVV10", "program": "dft", "energy_above_hull_meV_per_atom": 76, "magnetic_order": "antiferromagnetic"}, "notes_on_the_results": {"notes": ["More than 3.5 Å below the face, neighbouring atoms move 0.7 Å against each other as the slab relaxes, so it may no longer be a piece of this crystal. So its figures are unreliable, and none is given as a value."], "on_the_method": {"known_error": "None applies, since it gives no value."}}, "run_times": {"this_property": ["The learned potential PET-OMat, first guess at the structure, which DFT may not use (36 atoms): 11 s on 4 vCPUs (AMD EPYC).", "The learned potential PET-OMat, screening and relaxations of candidate slabs, 4 runs: from 5.0 min (at most 96 atoms, 1 face) to 13 min (at most 200 atoms, 10 faces) on 16 vCPUs, summing to 34 min.", "r²SCAN+U+rVV10 relaxation in a fixed cell, 7 runs (spin-polarised, cell with vacuum): from 91 s (72 atoms, 9 k-points, 8 steps) to 3.4 min (216 atoms, 3 k-points, 8 steps) on 16 vCPUs (AMD EPYC), summing to 17 min.", "r²SCAN+U+rVV10 single point, 13 runs (spin-polarised): from 14 s (36 atoms, 45 k-points) to 2.5 min (216 atoms, 6 k-points, cell with vacuum) on 16 vCPUs (AMD EPYC), summing to 11 min.", "r²SCAN+U+rVV10 single point with band energies, 5 runs (spin-polarised): from 10 s (36 atoms, 16 k-points, bands at 1 k-point) to 6.3 min (216 atoms, 6 k-points, bands at 17 k-points, cell with vacuum) on 16 vCPUs (AMD EPYC), summing to 13 min.", "HSE06 single point with band energies (36 atoms, 16 k-points, bands at 2 k-points, spin-polarised): 70 s on 16 vCPUs (AMD EPYC).", "HSE06 single point, 3 runs (spin-polarised, cell with vacuum): from 2.2 min (72 atoms, 6 k-points) to 4.5 min (144 atoms, 2 k-points) on 16 vCPUs (AMD EPYC), summing to 9.1 min.", "Together these used 23 vCPU-hours.", "These runs were for 4 cuts of its faces together."]}}